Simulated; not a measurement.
{"formula": "(H3O)F", "space_group": "Pnma", "property": "Bader charges", "method": {"name": "r²SCAN+rVV10, with Bader's analysis of the density", "program": "our DFT code", "known_error": "In our tests on over 100 crystals, our DFT code's and VASP's mean charges of an element differed by 0.01 e in the median, and by about 0.3 e at most, in perchlorates, where our DFT code's match a calculation with all the electrons."}, "notes": ["A Bader charge is not an oxidation state: in a salt it's usually smaller, and in an alloy it also counts how the atoms share the space.", "Our own script averages the atoms' charges, and gives any maximum of the density on a bond between two like atoms of a non-metal or metalloid to those atoms.", "The remaining notes are on the crystal's structure and ground state.", "In a crystal of molecules, the gap in r²SCAN+rVV10 was typically 35 to 45% narrower than by G₀W₀ in our tests."], "caution": "The crystal's structure or ground state is in some doubt; see the notes after the results.", "values": {"mean_charges_e": {"O": -1.28, "H": 0.69, "F": -0.78}, "mean_basin_volumes_Å3": {"O": 16.4, "H": 1.2, "F": 16.2}}, "structure": {"cell": {"a": 5.82, "b": 4.163, "c": 5.984}, "sites": [["O", "4c", 0.0694, 0.25, 0.167], ["H", "4c", 0.1918, 0.25, 0.0432], ["H", "8d", 0.0936, 0.0479, 0.2622], ["F", "4c", 0.3669, 0.25, 0.8768]], "relaxed_in": "r²SCAN+rVV10", "starting_structure": "a measured one, of the deuterated compound, from the Crystallography Open Database"}, "ground_state": {"method": "r²SCAN+rVV10", "program": "our DFT code", "energy_above_hull_meV_per_atom": 0, "magnetic_order": "none"}, "notes_on_the_results": {"notes": ["The remaining notes are on the crystal's structure and ground state.", "Its volume ends 10% smaller and its cell's a ends 6% shorter than in the measured structure from which it began. The calculation leaves out thermal and zero-point expansion."]}, "run_times": {"this_property": ["Our DFT code, r²SCAN+rVV10 single point with Bader charges (20 atoms, 280 k-points): 7 s on 16 vCPUs (AMD EPYC)."]}}